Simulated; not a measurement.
{"formula": "Mg2PaPuO8", "space_group": "Cmmm", "property": "magnetic ground state among collinear orders", "method": {"name": "r²SCAN", "program": "dft", "known_error": "On compounds of Ce, Yb and the actinides in our tests, it told rightly whether a magnet has a net moment or is an antiferromagnet in 29 of 41, and gave moments to 30 of 43 that have no magnetic order."}, "notes": ["The moments are spins alone, and a site's is that within a sphere whose radius is about 0.4 of its atom's shortest bond.", "A label such as O2 counts that element's sites, in the structure's order.", "The values with spin–orbit coupling rest on a further run, with no atom moved and the spins started along c. All the others leave it out. A small change in an actinide's spin doesn't show that the coupling matters little.", "Few compounds of Pa have been made, so a missing competing phase is likelier than usual.", "A partly filled 5f shell has several states in r²SCAN, and a calculation can end in one that is up to 0.1 eV per atom above the lowest, with another gap and another ranking of the magnetic orders.", "The moments on plutonium are the spins alone, without the orbital moment, which opposes the spin and is usually as large or larger. The real moments on plutonium, and their order, may be quite different, or they may vanish.", "r²SCAN puts the filled 5f levels of plutonium too high and the empty ones too low, so the real gap may be much wider than r²SCAN's, as it was by 1.5 to 2 eV in our tests of three dioxides.", "With spin–orbit coupling a gap in r²SCAN is usually too narrow, so it needn't be nearer the real one than the gap without."], "caution": "Some of these results are doubtful; see the notes after them.", "structure": {"cell": {"a": 6.589, "b": 6.628, "c": 6.948}, "sites": [["Mg", "4k", 0, 0, 0.2429], ["Pa", "2b", 0.5, 0, 0], ["Pu", "2c", 0.5, 0, 0.5], ["O", "4g", 0.1942, 0, 0], ["O", "4h", 0.2125, 0, 0.5], ["O", "8n", 0, 0.3051, 0.2699]], "relaxed_in": "r²SCAN", "starting_structure": "a calculated one from the Alexandria database"}, "values": {"magnetic_order": "antiferromagnetic", "kind_of_order_is_decided_in_this_method": true, "net_moment_μB_per_formula_unit": 0.0, "site_moments_μB": {"Pu": [1.09, -1.09], "O2": [0.06, -0.06], "O3": [0.05, -0.05]}, "with_spin_orbit": {"sizes_of_spin_moments_μB": {"Pu": 0.99}}, "without_it_on_the_same_k_points": {"sizes_of_spin_moments_μB": {"Pu": 1.09}}, "list_of_orders": [{"order": "the ground state's order (spins opposed in half of the Pu–Pu pairs at 4.67 Å and none at 6.95 Å)", "energy_meV_per_magnetic_atom": -0.6}, {"order": "spins opposed in half of the Pu–Pu pairs at 4.67 Å and all at 6.95 Å", "energy_meV_per_magnetic_atom": -0.5}, {"order": "parallel spins", "energy_meV_per_magnetic_atom": 0}, {"order": "spins opposed in none of the Pu–Pu pairs at 4.67 Å and all at 6.95 Å", "energy_meV_per_magnetic_atom": 0.0}, {"order": "spins opposed in all of the Pu–Pu pairs at 4.67 Å and none at 6.95 Å", "energy_meV_per_magnetic_atom": 0.3}]}, "ground_state": {"method": "r²SCAN", "program": "dft", "energy_above_hull_meV_per_atom": 51}, "notes_on_the_results": {"notes": ["By their coarse meshes of k-points, the list's energies can be several meV off.", "Spins are opposed in half of the Pu–Pu pairs at 4.67 Å and in all at 6.59 Å. The spins form alternating (110) layers, 4.7 Å apart.", "This is the lowest state found from seven collinear starts. The list's distances and energies, per Pu, are from rougher runs with fewer k-points, on the structure relaxed from parallel spins. With the full k-points, and relaxed only where that promised a gain, this state lies 0.6 meV per Pu below parallel spins. Relaxing this order promised next to no gain, so its structure is the one to which the parallel start relaxed. The list leaves out further states, from +0.4 up."]}}